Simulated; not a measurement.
{"formula": "La6IrTe5", "space_group": "C2/m", "property": "Mössbauer parameters", "of": {"nucleus": "193Ir"}, "method": {"name": "r²SCAN+rVV10", "program": "dft", "known_error": "These runs use the DFT code's usual PAW data, as the ground state did."}, "notes": ["The hyperfine field rests on the calculated magnetic order, leaves out its orbital and dipolar parts, which can be as large, and isn't given as a value. It has hardly been tested at this nucleus, and may be several times off.", "Spin–orbit coupling is left out, which can move the gradients at and beside Ir and Te. In our tests it moved some heavy elements' by next to nothing, and Bi's in Bi₂Se₃ by over half.", "The gradients are those of the magnetic state, whose order, uneven filling of the orbitals or slight distortion can give a site a gradient or an asymmetry that the structure's symmetry forbids."], "caution": "The crystal's structure or ground state is in some doubt; see the notes after the results.", "structure": {"cell": {"a": 7.913, "b": 13.603, "c": 7.85, "beta": 109.42}, "sites": [["La", "4i", 0.2224, 0, 0.7644], ["La", "8j", 0.2257, 0.1509, 0.227], ["Ir", "2a", 0, 0, 0], ["Te", "2d", 0, 0.5, 0.5], ["Te", "4g", 0, 0.3355, 0], ["Te", "4h", 0, 0.1795, 0.5]], "relaxed_in": "r²SCAN+rVV10", "starting_structure": "a guess, made by putting other elements into another crystal's structure, and relaxing or resizing it with learned potentials"}, "values": {"sites": {"Ir": {"isomer_shift_mm_per_s": 3.39, "quadrupole_splitting_mm_per_s": 0.69, "Vzz_1e21_V_per_m2": 4.05, "asymmetry": 0.8, "Vzz_axis": "at 45° to its shortest bond (to La)", "contact_hyperfine_field_T": null}}}, "ground_state": {"method": "r²SCAN+rVV10", "program": "dft", "energy_above_hull_meV_per_atom": 0, "magnetic_order": "ferromagnetic", "kind_of_order_is_decided_in_this_method": false}, "notes_on_the_results": {"notes": ["The parameters are for atoms at rest. Velocities are for the γ ray of 73 keV. The splitting has the sign of eQVzz, for the ground level's tabulated quadrupole moment Q of +751 mb (Stone, IAEA, INDC(NDS)-0833, 2021).", "At Ir, a coarser mesh of k-points changes the quadrupole splitting by 0.03 mm/s.", "At Ir the calculation gives a contact hyperfine field of −51.4 T, counted as positive along the crystal's net spin moment.", "By Löwdin's projections in the DFT code, Ir's d orbitals hold 7.97 electrons, and dxy + dx²−y² − (dxz + dyz)/2 − dz² is −0.01, with z along the axis of Vzz. These counts move charge from anions to cations, so they compare only between sites with like neighbours, and to about 0.03 electron. A positive imbalance makes Vzz more positive, but uneven p orbitals, which aren't counted, often outweigh it.", "The isomer shift is against Ir metal, from the density at the nucleus by a straight line that is fitted to the measured shifts of 7 sites. So few sites make the known error itself unsure, and five of them are complex ions, which we calculated in salts of our own choice.", "The remaining notes are on the crystal's structure and ground state.", "The magnetic order is undecided, since the lowest states are too close to rank with confidence. DFT often gives a metal weak moments that the real one lacks, so this one's may not be real."]}, "run_times": {"this_property": ["r²SCAN+rVV10 single point with electric field gradients (12 atoms, 8×8×8 k-mesh, spin-polarised): 4.5 min on 16 vCPUs (Intel Xeon).", "r²SCAN+rVV10 single point with electric field gradients on a coarser k-mesh as a check (12 atoms, 294 k-points, spin-polarised): 96 s on 16 vCPUs (Intel Xeon).", "r²SCAN+rVV10 single point (12 atoms, 294 k-points, spin-polarised): 1.8 min on 16 vCPUs (AMD EPYC).", "Together these used 2.1 vCPU-hours."]}}